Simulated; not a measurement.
{"step": "AlBr* + H* → Al* + HBr*", "face": "D0₂₃-ZrAl₃(110)", "about": "Part of a network of reactions for the thermal atomic layer deposition of ZrAl3 on itself. The slab was cut from the crystal at rev-vdW-DF2's lattice (a = 4.007, c = 17.296 Å), and is 8.6 Å thick, with its lowest 57% of atoms held and Al outermost. In rev-vdW-DF2 it had the lowest surface energy of 26 endings of 5 low-index faces that aren't polar, each in its smallest cell, at chemical potentials midway between those of the film's equilibria with its two neighbouring solids. In rev-vdW-DF2's tests of this slab with Cl, CO and an adatom, a finer k-mesh than the energies' moved an energy of adsorption by up to 0.03 eV (1.9%), a wider cell (where the site was the same) by 0.01 eV (0.7%), and more held layers by 0.05 eV (3.6%), where the percentages are of those energies' mean size. The film is taken to be this form of the crystal, though it may grow in another, or be amorphous.", "method": "Plane-wave PAW DFT in our DFT code. rev-vdW-DF2 made the structures and vibrations, from starts that learned potentials proposed, and r²SCAN+rVV10, optB88-vdW and RPBE are single points on those structures. optB88-vdW is close kin to rev-vdW-DF2, so their agreement shows little, and RPBE has no dispersion, so it binds large fragments too weakly. A star marks what is adsorbed. Each fragment is alone in its cell on a clean face, where a film that grows is crowded and rough. Energies are electronic, with no zero-point energy unless they say so. The slab is Al66Zr18, with its lowest 48 atoms held, in a cell of 1.47 nm² by 25 Å, with a dipole correction. Its k-mesh is 2×2 shifted for structures and 3×3 shifted for energies, which are extrapolated from a Gaussian smearing of 0.2 eV. Each energy had a search for lower electronic states. rev-vdW-DF2's also tested for a magnet, and the other methods have spin only where it found one. Wavenumbers are with the slab held still, so by the reduced mass the stretch of a bond to one of its atoms is too low, by up to about half where that atom is much the lighter. Reactants and products are each at their lowest found, and apart, from runs that aren't among those timed here. Atoms count as bonded within 1.22 times the sum of their covalent radii plus 0.1 Å, and hollows of different stacking aren't told apart.", "search": "The learned potential PET-MAD began 36 scans and 80 guesses with the bonds half made, and refined the lowest. Another learned potential climbed from 32 copies of the lowest tops. DFT tried 1 of the lowest paths, and a lower one may exist. Moves between sites and conformers are taken to be faster than the step. One calculator jumped between all these structures, which is the likely cause of any warning on its trajectory's energy.", "known_errors": ["Against 15 barriers of small molecules on Ru, Rh, Ir and NiAl, derived from measurements (three are those of functionals that match molecular beams, one of them RPBE), the mean absolute error was 0.41 eV (46% of the mean size) in rev-vdW-DF2, 0.50 (55%) in r²SCAN+rVV10, 0.35 (39%) in optB88-vdW and 0.16 (18%) in RPBE. On average rev-vdW-DF2 put the 7 from the gas 0.56 eV (77%) too low, the 5 splittings on the surface 0.29 eV (31%) too low and the 3 recombinations 0.28 eV (22%) too high. In rev-vdW-DF2, 29 differences between them of over 0.2 eV (0.87 on average) were 58% off, and 86% had the right sign. So rev-vdW-DF2 missed our pass mark (0.2 eV and 25%, with differences under 50% off and 85% right in sign). RPBE met it. Trends between faces are barely tested. No measured case had a halogen, a precursor or a large ligand, or was on Mo or a silicide.", "In all 26 whole reactions that were checked against tabulated enthalpies (of metal halides, carbonyls and RuO₄), all four methods put the way from the gaseous precursor to the film too far uphill, by a mean 1.6 to 1.9 eV a molecule (47% to 57% of the mean size). Their spread doesn't show this error, and how it's shared among the steps is unknown.", "A random 162 steps were searched again on PET-MAD alone, about three times as hard and from another seed. In rev-vdW-DF2 its top was over 0.1 eV lower (about 14% of a typical barrier) in 24, and that much higher in 11. Only 10 of the lower ones were converged saddles that lead to the products, and those were at most 0.5 eV lower.", "As a test of the program alone, VASP made r²SCAN+rVV10 single points on the same structures for 1099 steps of smaller fragments without spin. Its barriers differed from our DFT code's by a mean 0.004 eV (0.6% of their mean size), and by at most 0.03."], "outcome": "On the lowest proposed path DFT couldn't converge this step's saddle, so the barrier is only an estimate, which may be too high or too low. The top is no stationary point: DFT relaxed it with its reacting coordinates held where PET-MAD's path was highest, and with springs on any other bond within the adsorbate that was about to part. Its distances from the slab were held too, as a first relaxation slid away from that point or was otherwise unsound. ", "reaction_energy_eV": {"rev-vdW-DF2": 1.53, "r²SCAN+rVV10": 1.73, "optB88-vdW": 1.57, "RPBE": 1.51, "range": "0.22 eV, 14% of their mean size (0.20 eV without RPBE)", "signs": "agree"}, "in_rev-vdW-DF2": {"apart": {"AlBr*": "Al to 5 Al", "H*": "H to 2 Al", "Al*": "Al to 5 Al", "HBr*": "no bond to the slab"}, "at_the_top": {"bonds_to_the_slab_Å": {"Al1–Al(s)": [2.55, 2.59, 2.79, 2.8, 3.03]}, "own_bonds_Å": {"Br2–H3": 1.44}, "bader_charge_e": -0.12, "bader_charges_e": {"Al1": 0.01, "Br2": -0.23, "H3": 0.1}, "work_function_eV": {"clean": 4.21, "with_it": 4.29}, "largest_move_of_a_slab_atom_Å": 0.45, "wavenumbers_cm-1": "364i 113i 17 56 96 111 216 240 2169", "structure_Å": "Al1 0.00 0.00 0.97; Br2 1.03 -4.15 2.60; H3 1.82 -4.94 1.68; Al(s) -0.11 -0.26 -1.56; Al(s) -2.61 0.26 0.03; Al(s) -0.66 2.32 0.05; Al(s) 0.46 -2.79 -0.10; Al(s) 2.42 -0.77 -0.20"}}, "run_times": ["a search for a fragment's poses with the learned potential PET-MAD (86 atoms): 219 s on 16 vCPUs (Intel Xeon).", "a search for a step's saddles with the learned potential PET-MAD (87 atoms): 3,875 s on 16 vCPUs (Intel Xeon).", "rev-vdW-DF2 search for a saddle and its ends in our DFT code, with the learned potential PET-MAD choosing the steps (87 atoms): 5,715 s on 16 vCPUs (Intel Xeon).", "rev-vdW-DF2 relaxation of a slab in our DFT code (84 atoms): 34 s on 16 vCPUs (Intel Xeon).", "rev-vdW-DF2 single point on a slab in our DFT code, with a search for lower electronic states, 3 runs (84 to 87 atoms): 63 to 279 s each on 16 vCPUs (AMD EPYC, Intel Xeon).", "r²SCAN+rVV10 single point on a slab in our DFT code, with a search for lower electronic states, 2 runs (84 to 87 atoms): 99 to 162 s each on 16 vCPUs (AMD EPYC, Intel Xeon).", "optB88-vdW single point on a slab in our DFT code, with a search for lower electronic states, 2 runs (84 to 87 atoms): 42 to 56 s each on 16 vCPUs (AMD EPYC).", "RPBE single point on a slab in our DFT code, with a search for lower electronic states, 2 runs (84 to 87 atoms): 30 to 31 s each on 16 vCPUs (AMD EPYC).", "searches for saddles and their ends with a learned potential, and not DFT (87 atoms): 31 s on one shared H100.", "rev-vdW-DF2 relaxation of a held top in our DFT code, with the learned potential PET-MAD choosing the steps (87 atoms): 179 s on 16 vCPUs (Intel Xeon).", "rev-vdW-DF2 force constants of an adsorbate by finite differences in our DFT code (87 atoms): 192 s on 16 vCPUs (AMD EPYC)."]}